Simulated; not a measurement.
{"formula": "Ca2MnSb2", "space_group": "Cmc2_1", "property": "Mössbauer parameters", "of": {"nucleus": "121Sb"}, "method": {"name": "r²SCAN+rVV10", "program": "dft", "known_error": "In our tests its isomer shifts missed 16 measured ones by 0.5 mm/s on average, and its quadrupole couplings missed 83 measured ones of various elements, three of them Sb's, by 10% in the median."}, "notes": ["The parameters are for atoms at rest. Velocities are for the γ ray of 37.13 keV. The coupling is eQVzz, for the ground level's tabulated quadrupole moment Q of −543 mb (Stone, IAEA, INDC(NDS)-0833, 2021). A site's number counts its element's sites in the structure's order.", "The hyperfine field rests on the calculated magnetic order, leaves out its orbital and dipolar parts, and isn't given as a value. At Sb in Pd₂MnSb it was 15% too large (Phys. Rev. C 13, OSTI 7362589).", "The isomer shift is against InSb, from the density at the nucleus by a straight line that is fitted to the measured shifts of 16 sites. In our tests that line put InSb itself at +0.47 mm/s, and not at zero. How well it ranks similar crystals hasn't been tested.", "Spin–orbit coupling is left out, which can move the gradients at and beside Sb. In our tests it moved some heavy elements' by next to nothing, and Bi's in Bi₂Se₃ by over half.", "The gradients are those of the magnetic state, whose order, uneven filling of the orbitals or slight distortion can give a site a gradient or an asymmetry that the structure's symmetry forbids.", "Where the asymmetry is near 1, the signs and Vzz's axis say little.", "The remaining notes are on the crystal's structure and ground state.", "Without a U, the gap in r²SCAN+rVV10 of a compound with moments on an open d shell can be several times too narrow.", "With spin–orbit coupling a gap in r²SCAN+rVV10 is usually too narrow, so it needn't be nearer the real one than the gap without.", "r²SCAN+rVV10 can choose the wrong magnetic order, or give one to a crystal that really has none."], "caution": "The crystal's structure or ground state is in some doubt; see the notes after the results.", "values": {"sites": {"Sb1": {"isomer_shift_mm_per_s": 1.52, "quadrupole_coupling_mm_per_s": 2.04, "Vzz_1e21_V_per_m2": -4.65, "asymmetry": 0.92, "Vzz_axis": "at 79° to its shortest bond (to Mn)", "contact_hyperfine_field_T": null}, "Sb2": {"isomer_shift_mm_per_s": 1.55, "quadrupole_coupling_mm_per_s": -2.69, "Vzz_1e21_V_per_m2": 6.13, "asymmetry": 0.24, "Vzz_axis": "at 47° to its shortest bond (to Mn)", "contact_hyperfine_field_T": null}}, "mean_isomer_shift_mm_per_s": 1.54}, "structure": {"cell": {"a": 4.572, "b": 16.886, "c": 7.425}, "sites": [["Ca", "4a", 0, 0.0237, 0], ["Ca", "4a", 0, 0.2026, 0.3206], ["Mn", "4a", 0, 0.4063, 0.1561], ["Sb", "4a", 0, 0.1707, 0.7494], ["Sb", "4a", 0, 0.434, 0.7833]], "relaxed_in": "r²SCAN+rVV10", "starting_structure": "a calculated one from the Alexandria database"}, "ground_state": {"method": "r²SCAN+rVV10", "program": "dft", "energy_above_hull_meV_per_atom": 13, "magnetic_order": "antiferromagnetic"}, "notes_on_the_results": {"notes": ["At Sb1 the calculation gives a contact hyperfine field of size 0.7 T.", "At Sb2 the calculation gives a contact hyperfine field of size 2.4 T.", "By Löwdin's projections, Sb1's valence shell holds 1.63 s and 4.36 p electrons, of which the p orbital along the axis of Vzz holds 1.48 electrons, and the two across it 1.44 each on average; Sb2's valence shell holds 1.60 s and 4.30 p electrons, of which the p orbital along the axis of Vzz holds 1.41 electrons, and the two across it 1.45 each on average. These counts move charge from anions to cations, so they compare only between sites with like neighbours, and to about 0.03 electron. In our tests an imbalance of under 0.2 electron followed the gradient poorly. In a few test crystals an s electron was worth about −19 mm/s of shift, and a p electron +1.", "The remaining notes are on the crystal's structure and ground state.", "The crystal lies 13 meV per atom above another structure of this formula, one from our own calculations in space group Ibam."]}, "run_times": {"this_property": ["r²SCAN+rVV10 single point with electric field gradients (20 atoms, 72 k-points, spin-polarised): 99 s on 16 vCPUs (AMD EPYC).", "r²SCAN+rVV10 single point (20 atoms, 72 k-points, spin-polarised): 1.9 min on 16 vCPUs (AMD EPYC).", "Together these used 57 vCPU-minutes."]}}